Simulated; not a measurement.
{"formula": "SrAg2Se2", "space_group": "P-3m1", "property": "relaxed structure and formation energy", "method": {"name": "r²SCAN+rVV10", "program": "dft", "known_error": "On compounds with a large volume per atom in our tests, it missed measured formation enthalpies by 0.06 eV per atom and volumes by 1.7% on average. Its competing phases and elements may have used one too. Put on one zero, their energies agreed within 0.13 meV per atom in nine of ten, but about one magnetic run in fifty ended in another state."}, "notes": ["A learned potential took the relaxation's first steps, and DFT finished it. No distortion of lower symmetry was looked for, except any that an order of spins or orbitals brings, so the crystal may be unstable against one.", "The hull is built from a list of measured and predicted phases of these elements, in the same method. Most of those were relaxed by a learned potential and then loosely by DFT, which in a few left the potential's cell as it was.", "In our tests the cohesive energies of 22 transition metals missed by 0.4 eV per atom on average, and a compound carries its elements' errors in proportion.", "The formation energy is relative to fcc Ag, fcc Sr (ferromagnetic in r²SCAN+rVV10, unlike the real metal; the moments lower that metal by about 8 meV per Sr atom) and trigonal Se.", "Our list of phases has no other structure of this formula, so none was compared.", "r²SCAN+rVV10 puts Cu's and Ag's filled d levels too high, so such a compound's gap is typically 0.6 to 1.1 eV too narrow, and can close."], "structure": {"cell": {"a": 4.41, "c": 7.231}, "sites": [["Ag", "2d", "1/3", "2/3", 0.3822], ["Sr", "1a", 0, 0, 0], ["Se", "2d", "1/3", "2/3", 0.76]], "relaxed_in": "r²SCAN+rVV10", "before_relaxation": {"source": "a calculated one, made by putting other elements into a structure from the Materials Project or the Crystallography Open Database and relaxing it with the learned potential PET-OMat", "space_group": "P-3m1", "cell": {"a": 4.468, "c": 7.335}, "sites": [["Ag", "2d", "1/3", "2/3", 0.378], ["Sr", "1a", 0, 0, 0], ["Se", "2d", "1/3", "2/3", 0.7573]]}}, "values": {"formation_energy_eV_per_atom": -1.018, "energy_above_hull_meV_per_atom": 12, "cohesive_energy_eV_per_atom": 3.75, "band_gap_eV": 0.98, "gap_is_direct": true, "least_direct_gap_eV": 0.98, "density_g_per_cm3": 6.29, "volume_Å3_per_atom": 24.36, "magnetic_order": "none", "dimensions_of_bonding": 3, "is_polar": false, "nearest_neighbours_Å": {"Ag–Se": 2.73, "Sr–Se": 3.08}, "neighbours": {"Ag": "4 Se (1 at 2.73 and 3 at 2.75 Å) and 3 Ag at 3.06 Å [AgSe₄ tetrahedron]", "Sr": "6 Se at 3.08 Å [SrSe₆ octahedron]", "Se": "4 Ag (1 at 2.73 and 3 at 2.75 Å) and 3 Sr at 3.08 Å"}, "shortest_distances_of_other_pairs_Å": {"Ag–Sr": 3.76}, "lowest_mixture_of_other_formulas": [{"formula": "Ag2Se", "space_group": "P2_12_12_1", "share_of_atoms": 0.6, "formation_energy_eV_per_atom": -0.125, "structure_is_from": "the Materials Project"}, {"formula": "SrSe", "space_group": "Fm-3m", "share_of_atoms": 0.4, "formation_energy_eV_per_atom": -2.388, "structure_is_from": "the Materials Project"}], "energy_above_that_mixture_meV_per_atom": 12}, "notes_on_the_results": {"notes": ["Through its 4 Se, Ag shares edges with 3 Ag and 3 Sr, and corners with 6 Ag (Ag–Se–Ag 107°) and 6 Sr. Through its 6 Se, Sr shares edges with 6 Ag and 6 Sr, and corners with 12 Ag.", "The relaxed crystal is itself among the listed phases, one from OQMD.", "No moments survive from a start with parallel spins.", "The band gap is direct, at Γ."]}, "run_times": {"relaxation_and_ground_state": ["r²SCAN+rVV10 single point, 3 runs (5 atoms): from 10 s (100 k-points, spin-polarised) to 11 s (375 k-points) on 4 vCPUs (AMD EPYC), summing to 32 s.", "r²SCAN+rVV10 relaxation (5 atoms, 196 k-points, 5 steps): 17 s on 4 vCPUs (AMD EPYC).", "r²SCAN+rVV10 single point with band energies, 2 runs (5 atoms, 240 k-points): 5 s (bands at 3 k-points) and 14 s (bands at 139 k-points) on 4 vCPUs (AMD EPYC).", "Together these used 4.5 vCPU-minutes."]}}